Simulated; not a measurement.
{"material": "amorphous Si₁O₀.₄₄N₁.₀₄ on 4H-SiC", "family": "amorphous insulators on GaN and silicon carbide", "design": {"channel": "4H-SiC", "host": "Si", "guest": "Si", "share": 0.4, "nitrogen": 0.7}, "what": "one periodic stack of amorphous Si₁O₀.₄₄N₁.₀₄ and 4H-SiC(0001), with two interfaces", "formula": "C120H24N58O25Si170", "method": "Quenched from the melt with the learned potential PET-MAD, and partly relaxed in r²SCAN with the channel's inner planes held. The barriers use this stack's line-up, HSE06 edges for the channel, and dielectric-dependent PBE0 edges for the vibrating glass. The channel is two mirrored halves, whose backs are capped with hydrogen and face each other across a gap.", "check_against_measurements": {"summary": "Barriers for holes were compared with 18 photoemission values from three groups, mostly of simple oxides on GaN. A change of insulator within one group's values was 0.63 eV off, against 1.03 eV for predicting no change, but among the metal oxides alone it was hardly better than predicting no change. Barriers for electrons failed the same check (1.6 eV off, no better than no change), and oxynitrides, the interface's own dipole and the other properties are unchecked.", "properties": {"barrier for holes": {"bar": "missed, with an error in a change of 0.63 eV, where 0.5 was allowed and predicting no change gives 1.03", "least_change_taken_as_resolved": "0.65 eV"}}, "failed": {"barrier for electrons": "an error in a change of 1.63 eV, against a bar of 0.50 and 1.60 for predicting no change"}}, "known_limit": "Against 12 measured cases on GaN and SiC, ten of this method's conduction edges were within about 0.8 eV, as often high as low. MgO's was about 3 eV too low, and that of an oxide of Al and Ti 1.5 eV too high. So a change in the barrier for electrons between insulators was no better than predicting none.", "caveats": ["By our own rule, a cell is partly crystallised if its cations' strongest Bragg peak is over half a perfect crystal's. Glassy ones have 0.15 to 0.4 of it, and some lie between.", "The hybrid's gaps of these glasses can miss those of real films by about 2 eV either way. Silica's is 9.9 eV against a measured 8.9 (Afanas'ev and Stesmans, 2000), and MgO's barriers on GaN are 2.3 eV for holes and 0.1 for electrons, against a measured 1.2 and 2.8 (Supardan and colleagues, 2019)."], "quench_ps": 13.8, "partly_crystallised": false, "strongest_bragg_peak_of_the_cations": 0.199, "barriers_ev": {"electrons": 2.067, "holes": 0.584}, "r2scan_gap_at_one_k_point_ev": 1.154, "largest_force_left_ev_angstrom": 0.043, "structure_from_learned_potential": {"lattice_angstrom": [[9.228, 5.328, 0.0], [-9.228, 5.328, 0.0], [0.0, 0.0, 44.754]], "sites_fractional": [["Si", 0.9983, 0.5035, 0.6112], ["Si", 0.1687, 0.8304, 0.614], ["Si", 0.0005, 0.0072, 0.6148], ["Si", 0.1672, 0.3311, 0.6127], ["Si", 0.3297, 0.6625, 0.6117], ["Si", 0.3304, 0.1596, 0.6135], ["Si", 0.4998, 0.5021, 0.6106], ["Si", 0.6662, 0.8426, 0.6124], ["Si", 0.497, 0.0023, 0.6123], ["Si", 0.6657, 0.3423, 0.6112], ["Si", 0.8318, 0.6746, 0.614], ["Si", 0.8316, 0.1765, 0.6119], ["C", 0.1656, 0.667, 0.5978], ["C", 0.3306, 0.9972, 0.598], ["C", 0.1663, 0.1651, 0.5991], ["C", 0.332, 0.4984, 0.5975], ["C", 0.4973, 0.8343, 0.5988], ["C", 0.495, 0.3315, 0.5984], ["C", 0.6668, 0.6735, 0.5985], ["C", 0.8347, 0.007, 0.599], ["C", 0.6631, 0.1711, 0.5978], ["C", 0.8336, 0.508, 0.5976], ["C", 0.0016, 0.8383, 0.6012], ["C", 0.0014, 0.3364, 0.5985], ["Si", 0.1664, 0.6669, 0.5559], ["Si", 0.3328, 0.9992, 0.5561], ["Si", 0.1664, 0.1659, 0.5565], ["Si", 0.3328, 0.4994, 0.5557], ["Si", 0.4996, 0.8334, 0.5562], ["Si", 0.4986, 0.3322, 0.5561], ["Si", 0.667, 0.6682, 0.5561], ["Si", 0.834, 0.0014, 0.5564], ["Si", 0.6658, 0.1673, 0.5559], ["Si", 0.8336, 0.502, 0.5559], ["Si", 0.0004, 0.8342, 0.5572], ["Si", 0.0003, 0.3337, 0.5561], ["C", 0.1667, 0.5, 0.5421], ["C", 0.3333, 0.8333, 0.5421], ["C", 0.1667, 1.0, 0.5421], ["C", 0.3333, 0.3333, 0.5421], ["C", 0.5, 0.6667, 0.5421], ["C", 0.5, 0.1667, 0.5421], ["C", 0.6667, 0.5, 0.5421], ["C", 0.8333, 0.8333, 0.5421], ["C", 0.6667, 1.0, 0.5421], ["C", 0.8333, 0.3333, 0.5421], ["C", 0.0, 0.6667, 0.5421], ["C", 0.0, 0.1667, 0.5421], ["Si", 0.1667, 0.5, 0.4998], ["Si", 0.3333, 0.8333, 0.4998], ["Si", 0.1667, 1.0, 0.4998], ["Si", 0.3333, 0.3333, 0.4998], ["Si", 0.5, 0.6667, 0.4998], ["Si", 0.5, 0.1667, 0.4998], ["Si", 0.6667, 0.5, 0.4998], ["Si", 0.8333, 0.8333, 0.4998], ["Si", 0.6667, 1.0, 0.4998], ["Si", 0.8333, 0.3333, 0.4998], ["Si", 0.0, 0.6667, 0.4998], ["Si", 0.0, 0.1667, 0.4998], ["C", 0.1667, 0.6667, 0.4857], ["C", 0.3333, 0.0, 0.4857], ["C", 0.1667, 0.1667, 0.4857], ["C", 0.3333, 0.5, 0.4857], ["C", 0.5, 0.8333, 0.4857], ["C", 0.5, 0.3333, 0.4857], ["C", 0.6667, 0.6667, 0.4857], ["C", 0.8333, 0.0, 0.4857], ["C", 0.6667, 0.1667, 0.4857], ["C", 0.8333, 0.5, 0.4857], ["C", 0.0, 0.8333, 0.4857], ["C", 0.0, 0.3333, 0.4857], ["Si", 0.1667, 0.6667, 0.4435], ["Si", 0.3333, 0.0, 0.4435], ["Si", 0.1667, 0.1667, 0.4435], ["Si", 0.3333, 0.5, 0.4435], ["Si", 0.5, 0.8333, 0.4435], ["Si", 0.5, 0.3333, 0.4435], ["Si", 0.6667, 0.6667, 0.4435], ["Si", 0.8333, 0.0, 0.4435], ["Si", 0.6667, 0.1667, 0.4435], ["Si", 0.8333, 0.5, 0.4435], ["Si", 0.0, 0.8333, 0.4435], ["Si", 0.0, 0.3333, 0.4435], ["C", 1.0, 0.5, 0.4296], ["C", 0.1667, 0.8333, 0.4296], ["C", 0.0, 0.0, 0.4296], ["C", 0.1667, 0.3333, 0.4296], ["C", 0.3333, 0.6667, 0.4296], ["C", 0.3333, 0.1667, 0.4296], ["C", 0.5, 0.5, 0.4296], ["C", 0.6667, 0.8333, 0.4296], ["C", 0.5, 1.0, 0.4296], ["C", 0.6667, 0.3333, 0.4296], ["C", 0.8333, 0.6667, 0.4296], ["C", 0.8333, 0.1667, 0.4296], ["Si", 1.0, 0.5, 0.3873], ["Si", 0.1667, 0.8333, 0.3873], ["Si", 0.0, 0.0, 0.3873], ["Si", 0.1667, 0.3333, 0.3873], ["Si", 0.3333, 0.6667, 0.3873], ["Si", 0.3333, 0.1667, 0.3873], ["Si", 0.5, 0.5, 0.3873], ["Si", 0.6667, 0.8333, 0.3873], ["Si", 0.5, 1.0, 0.3873], ["Si", 0.6667, 0.3333, 0.3873], ["Si", 0.8333, 0.6667, 0.3873], ["Si", 0.8333, 0.1667, 0.3873], ["C", 0.1667, 0.6667, 0.3732], ["C", 0.3333, 0.0, 0.3732], ["C", 0.1667, 0.1667, 0.3732], ["C", 0.3333, 0.5, 0.3732], ["C", 0.5, 0.8333, 0.3732], ["C", 0.5, 0.3333, 0.3732], ["C", 0.6667, 0.6667, 0.3732], ["C", 0.8333, 0.0, 0.3732], ["C", 0.6667, 0.1667, 0.3732], ["C", 0.8333, 0.5, 0.3732], ["C", 0.0, 0.8333, 0.3732], ["C", 0.0, 0.3333, 0.3732], ["H", 0.1667, 0.6667, 0.3493], ["H", 0.3333, 0.0, 0.3493], ["H", 0.1667, 0.1667, 0.3493], ["H", 0.3333, 0.5, 0.3493], ["H", 0.5, 0.8333, 0.3493], ["H", 0.5, 0.3333, 0.3493], ["H", 0.6667, 0.6667, 0.3493], ["H", 0.8333, 0.0, 0.3493], ["H", 0.6667, 0.1667, 0.3493], ["H", 0.8333, 0.5, 0.3493], ["H", 0.0, 0.8333, 0.3493], ["H", 0.0, 0.3333, 0.3493], ["Si", 0.9993, 0.5076, 0.002], ["Si", 0.1702, 0.8382, 0.0029], ["Si", 0.0099, 0.0072, 0.9956], ["Si", 0.1644, 0.3334, 0.9988], ["Si", 0.3273, 0.6665, 0.0003], ["Si", 0.3432, 0.1725, 0.0002], ["Si", 0.492, 0.5031, 0.0], ["Si", 0.6689, 0.834, 0.9997], ["Si", 0.4979, 0.9977, 0.002], ["Si", 0.6633, 0.3322, 0.0025], ["Si", 0.8282, 0.6615, 0.9976], ["Si", 0.8237, 0.1624, 0.9975], ["C", 0.1679, 0.6708, 0.0164], ["C", 0.3367, 0.0045, 0.0159], ["C", 0.1708, 0.1688, 0.0128], ["C", 0.3267, 0.4999, 0.0145], ["C", 0.4999, 0.8324, 0.0135], ["C", 0.5003, 0.3396, 0.0145], ["C", 0.6661, 0.6669, 0.0133], ["C", 0.838, 0.0031, 0.0114], ["C", 0.6635, 0.1644, 0.0151], ["C", 0.829, 0.4997, 0.0146], ["C", 0.9967, 0.8341, 0.0117], ["C", 0.994, 0.3318, 0.0118], ["Si", 0.1673, 0.6672, 0.0574], ["Si", 0.3343, 0.001, 0.0573], ["Si", 0.1672, 0.1668, 0.0556], ["Si", 0.3318, 0.4997, 0.0563], ["Si", 0.4998, 0.8329, 0.0563], ["Si", 0.4995, 0.3345, 0.0566], ["Si", 0.6671, 0.6668, 0.0558], ["Si", 0.8353, 0.001, 0.0551], ["Si", 0.6665, 0.1661, 0.0569], ["Si", 0.8325, 0.5006, 0.0566], ["Si", 0.9983, 0.8337, 0.0553], ["Si", 0.9986, 0.3323, 0.0554], ["C", 0.1667, 0.5, 0.0702], ["C", 0.3333, 0.8333, 0.0702], ["C", 0.1667, 1.0, 0.0702], ["C", 0.3333, 0.3333, 0.0702], ["C", 0.5, 0.6667, 0.0702], ["C", 0.5, 0.1667, 0.0702], ["C", 0.6667, 0.5, 0.0702], ["C", 0.8333, 0.8333, 0.0702], ["C", 0.6667, 1.0, 0.0702], ["C", 0.8333, 0.3333, 0.0702], ["C", 0.0, 0.6667, 0.0702], ["C", 0.0, 0.1667, 0.0702], ["Si", 0.1667, 0.5, 0.1125], ["Si", 0.3333, 0.8333, 0.1125], ["Si", 0.1667, 1.0, 0.1125], ["Si", 0.3333, 0.3333, 0.1125], ["Si", 0.5, 0.6667, 0.1125], ["Si", 0.5, 0.1667, 0.1125], ["Si", 0.6667, 0.5, 0.1125], ["Si", 0.8333, 0.8333, 0.1125], ["Si", 0.6667, 1.0, 0.1125], ["Si", 0.8333, 0.3333, 0.1125], ["Si", 0.0, 0.6667, 0.1125], ["Si", 0.0, 0.1667, 0.1125], ["C", 0.1667, 0.6667, 0.1266], ["C", 0.3333, 0.0, 0.1266], ["C", 0.1667, 0.1667, 0.1266], ["C", 0.3333, 0.5, 0.1266], ["C", 0.5, 0.8333, 0.1266], ["C", 0.5, 0.3333, 0.1266], ["C", 0.6667, 0.6667, 0.1266], ["C", 0.8333, 0.0, 0.1266], ["C", 0.6667, 0.1667, 0.1266], ["C", 0.8333, 0.5, 0.1266], ["C", 0.0, 0.8333, 0.1266], ["C", 0.0, 0.3333, 0.1266], ["Si", 0.1667, 0.6667, 0.1688], ["Si", 0.3333, 0.0, 0.1688], ["Si", 0.1667, 0.1667, 0.1688], ["Si", 0.3333, 0.5, 0.1688], ["Si", 0.5, 0.8333, 0.1688], ["Si", 0.5, 0.3333, 0.1688], ["Si", 0.6667, 0.6667, 0.1688], ["Si", 0.8333, 0.0, 0.1688], ["Si", 0.6667, 0.1667, 0.1688], ["Si", 0.8333, 0.5, 0.1688], ["Si", 0.0, 0.8333, 0.1688], ["Si", 0.0, 0.3333, 0.1688], ["C", 1.0, 0.5, 0.1827], ["C", 0.1667, 0.8333, 0.1827], ["C", 0.0, 0.0, 0.1827], ["C", 0.1667, 0.3333, 0.1827], ["C", 0.3333, 0.6667, 0.1827], ["C", 0.3333, 0.1667, 0.1827], ["C", 0.5, 0.5, 0.1827], ["C", 0.6667, 0.8333, 0.1827], ["C", 0.5, 1.0, 0.1827], ["C", 0.6667, 0.3333, 0.1827], ["C", 0.8333, 0.6667, 0.1827], ["C", 0.8333, 0.1667, 0.1827], ["Si", 1.0, 0.5, 0.225], ["Si", 0.1667, 0.8333, 0.225], ["Si", 0.0, 0.0, 0.225], ["Si", 0.1667, 0.3333, 0.225], ["Si", 0.3333, 0.6667, 0.225], ["Si", 0.3333, 0.1667, 0.225], ["Si", 0.5, 0.5, 0.225], ["Si", 0.6667, 0.8333, 0.225], ["Si", 0.5, 1.0, 0.225], ["Si", 0.6667, 0.3333, 0.225], ["Si", 0.8333, 0.6667, 0.225], ["Si", 0.8333, 0.1667, 0.225], ["C", 0.1667, 0.6667, 0.2391], ["C", 0.3333, 0.0, 0.2391], ["C", 0.1667, 0.1667, 0.2391], ["C", 0.3333, 0.5, 0.2391], ["C", 0.5, 0.8333, 0.2391], ["C", 0.5, 0.3333, 0.2391], ["C", 0.6667, 0.6667, 0.2391], ["C", 0.8333, 0.0, 0.2391], ["C", 0.6667, 0.1667, 0.2391], ["C", 0.8333, 0.5, 0.2391], ["C", 0.0, 0.8333, 0.2391], ["C", 0.0, 0.3333, 0.2391], ["H", 0.1667, 0.6667, 0.263], ["H", 0.3333, 0.0, 0.263], ["H", 0.1667, 0.1667, 0.263], ["H", 0.3333, 0.5, 0.263], ["H", 0.5, 0.8333, 0.263], ["H", 0.5, 0.3333, 0.263], ["H", 0.6667, 0.6667, 0.263], ["H", 0.8333, 0.0, 0.263], ["H", 0.6667, 0.1667, 0.263], ["H", 0.8333, 0.5, 0.263], ["H", 0.0, 0.8333, 0.263], ["H", 0.0, 0.3333, 0.263], ["O", 0.7686, 0.7924, 0.8737], ["N", 0.643, 0.3221, 0.756], ["O", 0.0056, 0.7195, 0.7849], ["N", 0.739, 0.3295, 0.818], ["O", 0.0012, 0.5639, 0.8466], ["N", 0.3629, 0.5088, 0.6994], ["Si", 0.6629, 0.026, 0.6633], ["N", 0.0089, 0.5581, 0.9663], ["N", 0.2009, 0.2205, 0.9052], ["N", 0.8068, 0.6863, 0.6535], ["Si", 0.642, 0.2203, 0.8776], ["N", 0.6893, 0.9087, 0.7543], ["O", 0.452, 0.0746, 0.8048], ["N", 0.6861, 0.3809, 0.6491], ["Si", 0.4693, 0.8813, 0.8746], ["Si", 0.7485, 0.8065, 0.737], ["Si", 0.2933, 0.6035, 0.7185], ["O", 0.1279, 0.0233, 0.8024], ["Si", 0.816, 0.2515, 0.9285], ["N", 0.3052, 0.6257, 0.6496], ["N", 0.9934, 0.0149, 0.6548], ["N", 0.7942, 0.6357, 0.9575], ["Si", 0.7409, 0.4328, 0.7243], ["N", 0.1946, 0.8166, 0.653], ["N", 0.2983, 0.5193, 0.9095], ["Si", 0.1451, 0.3839, 0.8253], ["N", 0.5055, 0.7492, 0.8599], ["Si", 0.3153, 0.51, 0.9456], ["N", 0.8285, 0.2752, 0.8682], ["N", 0.5371, 0.038, 0.7452], ["N", 0.062, 0.6909, 0.9184], ["N", 0.2672, 0.9989, 0.9124], ["Si", 0.1291, 0.2813, 0.7299], ["O", 0.6786, 0.8844, 0.6494], ["N", 0.078, 0.9016, 0.7376], ["N", 0.1978, 0.1903, 0.7066], ["O", 0.9171, 0.0551, 0.86], ["Si", 0.3561, 0.9017, 0.7966], ["N", 0.3114, 0.1608, 0.7591], ["N", 0.3013, 0.6561, 0.9615], ["N", 0.783, 0.134, 0.959], ["Si", 0.0871, 0.1985, 0.9354], ["Si", 0.8976, 0.3887, 0.8371], ["Si", 0.0821, 0.8551, 0.8074], ["O", 0.1595, 0.6043, 0.7001], ["Si", 0.9048, 0.5739, 0.9393], ["N", 0.1889, 0.3245, 0.6512], ["N", 0.7998, 0.3436, 0.7004], ["Si", 0.6536, 0.5115, 0.665], ["Si", 0.6421, 0.6574, 0.9476], ["O", 0.6118, 0.6464, 0.9124], ["N", 0.5875, 0.3415, 0.8625], ["O", 0.4566, 0.5912, 0.8013], ["N", 0.6988, 0.0358, 0.6998], ["Si", 0.921, 0.9051, 0.8601], ["Si", 0.4153, 0.6008, 0.8369], ["O", 0.2975, 0.1527, 0.8566], ["N", 0.6256, 0.179, 0.9155], ["N", 0.4978, 0.0033, 0.6519], ["N", 0.9941, 0.5056, 0.6502], ["Si", 0.3401, 0.4895, 0.6623], ["Si", 0.4798, 0.3041, 0.7694], ["Si", 0.2139, 0.0578, 0.7256], ["Si", 0.2114, 0.007, 0.948], ["Si", 0.3659, 0.9225, 0.733], ["Si", 0.0898, 0.1822, 0.6764], ["N", 0.4792, 0.5257, 0.9622], ["N", 0.5003, 0.5042, 0.6492], ["Si", 0.4221, 0.3095, 0.8454], ["O", 0.9278, 0.8285, 0.8265], ["N", 0.1946, 0.8543, 0.9652], ["N", 0.8056, 0.7437, 0.7657], ["O", 0.466, 0.8376, 0.7986], ["N", 0.4877, 0.3324, 0.809], ["Si", 0.5059, 0.515, 0.7196], ["N", 0.6256, 0.4726, 0.7028], ["O", 0.8862, 0.5853, 0.7337], ["N", 0.2261, 0.4723, 0.7482], ["N", 0.1749, 0.3425, 0.9603], ["N", 0.3683, 0.1554, 0.9615], ["Si", 0.3353, 0.9861, 0.667], ["Si", 0.6181, 0.7646, 0.8889], ["Si", 0.1803, 0.6788, 0.8437], ["N", 0.7015, 0.0951, 0.7964], ["N", 0.2135, 0.8262, 0.8214], ["O", 0.8474, 0.4174, 0.9234], ["Si", 0.8366, 0.2099, 0.7111], ["O", 0.8312, 0.2236, 0.7471], ["Si", 0.7762, 0.7383, 0.8025], ["N", 0.8076, 0.1927, 0.6501], ["O", 0.649, 0.3085, 0.9662], ["N", 0.6648, 0.8277, 0.9607], ["N", 0.5561, 0.056, 0.8576], ["Si", 0.5877, 0.927, 0.7278], ["O", 0.5905, 0.6872, 0.7241], ["O", 0.7211, 0.5887, 0.8205], ["O", 0.3207, 0.1177, 0.6498], ["O", 0.5106, 0.0025, 0.9622], ["N", 0.0672, 0.915, 0.877], ["N", 0.245, 0.5726, 0.8307], ["Si", 0.1778, 0.1625, 0.781], ["Si", 0.165, 0.6922, 0.9502], ["Si", 0.9581, 0.7433, 0.7508], ["N", 0.3926, 0.4466, 0.8566], ["Si", 0.6778, 0.1781, 0.763], ["O", 0.2768, 0.8665, 0.7644], ["Si", 0.8632, 0.8525, 0.6716], ["O", 0.0603, 0.1678, 0.7582], ["N", 0.0055, 0.2486, 0.7016], ["Si", 0.345, 0.4711, 0.7762], ["Si", 0.1602, 0.6407, 0.6645], ["O", 0.7078, 0.8396, 0.811], ["N", 0.0625, 0.0383, 0.9558], ["Si", 0.8285, 0.3626, 0.6631], ["N", 0.4663, 0.4464, 0.755], ["Si", 0.2096, 0.085, 0.8873], ["Si", 0.61, 0.134, 0.8218], ["Si", 0.9461, 0.2086, 0.8759], ["Si", 0.6527, 0.4182, 0.8261], ["N", 0.1104, 0.3275, 0.8616], ["Si", 0.6413, 0.9168, 0.7897], ["N", 0.5851, 0.8949, 0.9069], ["N", 0.3211, 0.0024, 0.7051], ["Si", 0.5269, 0.1683, 0.9474], ["N", 0.8495, 0.8658, 0.7068], ["N", 0.4091, 0.7914, 0.7216], ["N", 0.2747, 0.7893, 0.8755], ["N", 0.9452, 0.2085, 0.9144], ["Si", 0.6393, 0.9588, 0.9436], ["O", 0.9872, 0.3479, 0.8136], ["Si", 0.1574, 0.8313, 0.8947], ["Si", 0.2583, 0.3902, 0.8855], ["N", 0.2288, 0.3256, 0.8001]]}, "structure_after_r2scan": {"lattice_angstrom": [[9.228, 5.328, 0.0], [-9.228, 5.328, 0.0], [0.0, 0.0, 44.754]], "sites_fractional": [["Si", 0.9994, 0.5018, 0.6113], ["Si", 0.17, 0.8282, 0.6141], ["Si", 0.001, 0.0044, 0.6147], ["Si", 0.1683, 0.3287, 0.6129], ["Si", 0.3306, 0.6601, 0.6118], ["Si", 0.3309, 0.1573, 0.6135], ["Si", 0.5009, 0.5003, 0.6107], ["Si", 0.6662, 0.8412, 0.6121], ["Si", 0.4978, 0.0002, 0.6121], ["Si", 0.6663, 0.3398, 0.6112], ["Si", 0.8324, 0.6719, 0.6138], ["Si", 0.8323, 0.1742, 0.6118], ["C", 0.1665, 0.6652, 0.5977], ["C", 0.3313, 0.9954, 0.5979], ["C", 0.167, 0.1632, 0.599], ["C", 0.333, 0.4964, 0.5975], ["C", 0.4971, 0.8321, 0.5985], ["C", 0.4957, 0.3296, 0.5984], ["C", 0.6674, 0.6718, 0.5985], ["C", 0.8356, 0.0052, 0.5988], ["C", 0.664, 0.169, 0.5976], ["C", 0.8343, 0.5056, 0.5975], ["C", 0.0025, 0.8359, 0.6012], ["C", 0.0026, 0.3349, 0.5986], ["Si", 0.1665, 0.6666, 0.5559], ["Si", 0.3328, 0.9988, 0.5561], ["Si", 0.1665, 0.1655, 0.5565], ["Si", 0.333, 0.499, 0.5558], ["Si", 0.4992, 0.8328, 0.5562], ["Si", 0.4986, 0.3316, 0.5562], ["Si", 0.667, 0.668, 0.5562], ["Si", 0.8342, 0.0012, 0.5564], ["Si", 0.6657, 0.1669, 0.5559], ["Si", 0.8338, 0.5017, 0.5559], ["Si", 0.0006, 0.8337, 0.5572], ["Si", 0.0006, 0.3333, 0.5562], ["C", 0.1667, 0.5, 0.5421], ["C", 0.3333, 0.8333, 0.5421], ["C", 0.1667, 1.0, 0.5421], ["C", 0.3333, 0.3333, 0.5421], ["C", 0.5, 0.6667, 0.5421], ["C", 0.5, 0.1667, 0.5421], ["C", 0.6667, 0.5, 0.5421], ["C", 0.8333, 0.8333, 0.5421], ["C", 0.6667, 1.0, 0.5421], ["C", 0.8333, 0.3333, 0.5421], ["C", 0.0, 0.6667, 0.5421], ["C", 0.0, 0.1667, 0.5421], ["Si", 0.1667, 0.5, 0.4998], ["Si", 0.3333, 0.8333, 0.4998], ["Si", 0.1667, 1.0, 0.4998], ["Si", 0.3333, 0.3333, 0.4998], ["Si", 0.5, 0.6667, 0.4998], ["Si", 0.5, 0.1667, 0.4998], ["Si", 0.6667, 0.5, 0.4998], ["Si", 0.8333, 0.8333, 0.4998], ["Si", 0.6667, 1.0, 0.4998], ["Si", 0.8333, 0.3333, 0.4998], ["Si", 0.0, 0.6667, 0.4998], ["Si", 0.0, 0.1667, 0.4998], ["C", 0.1667, 0.6667, 0.4857], ["C", 0.3333, 0.0, 0.4857], ["C", 0.1667, 0.1667, 0.4857], ["C", 0.3333, 0.5, 0.4857], ["C", 0.5, 0.8333, 0.4857], ["C", 0.5, 0.3333, 0.4857], ["C", 0.6667, 0.6667, 0.4857], ["C", 0.8333, 0.0, 0.4857], ["C", 0.6667, 0.1667, 0.4857], ["C", 0.8333, 0.5, 0.4857], ["C", 0.0, 0.8333, 0.4857], ["C", 0.0, 0.3333, 0.4857], ["Si", 0.1667, 0.6667, 0.4435], ["Si", 0.3333, 0.0, 0.4435], ["Si", 0.1667, 0.1667, 0.4435], ["Si", 0.3333, 0.5, 0.4435], ["Si", 0.5, 0.8333, 0.4435], ["Si", 0.5, 0.3333, 0.4435], ["Si", 0.6667, 0.6667, 0.4435], ["Si", 0.8333, 0.0, 0.4435], ["Si", 0.6667, 0.1667, 0.4435], ["Si", 0.8333, 0.5, 0.4435], ["Si", 0.0, 0.8333, 0.4435], ["Si", 0.0, 0.3333, 0.4435], ["C", 1.0, 0.5, 0.4296], ["C", 0.1667, 0.8333, 0.4296], ["C", 0.0, 0.0, 0.4296], ["C", 0.1667, 0.3333, 0.4296], ["C", 0.3333, 0.6667, 0.4296], ["C", 0.3333, 0.1667, 0.4296], ["C", 0.5, 0.5, 0.4296], ["C", 0.6667, 0.8333, 0.4296], ["C", 0.5, 1.0, 0.4296], ["C", 0.6667, 0.3333, 0.4296], ["C", 0.8333, 0.6667, 0.4296], ["C", 0.8333, 0.1667, 0.4296], ["Si", 1.0, 0.5, 0.3873], ["Si", 0.1667, 0.8333, 0.3873], ["Si", 0.0, 0.0, 0.3873], ["Si", 0.1667, 0.3333, 0.3873], ["Si", 0.3333, 0.6667, 0.3873], ["Si", 0.3333, 0.1667, 0.3873], ["Si", 0.5, 0.5, 0.3873], ["Si", 0.6667, 0.8333, 0.3873], ["Si", 0.5, 1.0, 0.3873], ["Si", 0.6667, 0.3333, 0.3873], ["Si", 0.8333, 0.6667, 0.3873], ["Si", 0.8333, 0.1667, 0.3873], ["C", 0.1667, 0.6667, 0.3732], ["C", 0.3333, 0.0, 0.3732], ["C", 0.1667, 0.1667, 0.3732], ["C", 0.3333, 0.5, 0.3732], ["C", 0.5, 0.8333, 0.3732], ["C", 0.5, 0.3333, 0.3732], ["C", 0.6667, 0.6667, 0.3732], ["C", 0.8333, 0.0, 0.3732], ["C", 0.6667, 0.1667, 0.3732], ["C", 0.8333, 0.5, 0.3732], ["C", 0.0, 0.8333, 0.3732], ["C", 0.0, 0.3333, 0.3732], ["H", 0.1667, 0.6667, 0.3493], ["H", 0.3333, 0.0, 0.3493], ["H", 0.1667, 0.1667, 0.3493], ["H", 0.3333, 0.5, 0.3493], ["H", 0.5, 0.8333, 0.3493], ["H", 0.5, 0.3333, 0.3493], ["H", 0.6667, 0.6667, 0.3493], ["H", 0.8333, 0.0, 0.3493], ["H", 0.6667, 0.1667, 0.3493], ["H", 0.8333, 0.5, 0.3493], ["H", 0.0, 0.8333, 0.3493], ["H", 0.0, 0.3333, 0.3493], ["Si", 0.9999, 0.5048, 0.0021], ["Si", 0.1707, 0.8352, 0.0028], ["Si", 0.0114, 0.0048, 0.9956], ["Si", 0.1656, 0.3313, 0.9989], ["Si", 0.3282, 0.6642, 0.0003], ["Si", 0.3444, 0.17, 1.0], ["Si", 0.493, 0.5007, 0.0], ["Si", 0.6703, 0.832, 0.9998], ["Si", 0.4991, 0.9958, 0.002], ["Si", 0.6644, 0.3298, 0.0023], ["Si", 0.8293, 0.659, 0.9976], ["Si", 0.8252, 0.1604, 0.9976], ["C", 0.1685, 0.6684, 0.0165], ["C", 0.3372, 0.0021, 0.0158], ["C", 0.1718, 0.167, 0.0129], ["C", 0.328, 0.4981, 0.0146], ["C", 0.5009, 0.8306, 0.0135], ["C", 0.5016, 0.3376, 0.0143], ["C", 0.6669, 0.6648, 0.0134], ["C", 0.839, 0.0012, 0.0116], ["C", 0.6646, 0.1628, 0.015], ["C", 0.8296, 0.4971, 0.0147], ["C", 0.9977, 0.8318, 0.0118], ["C", 0.9957, 0.3302, 0.012], ["Si", 0.1675, 0.667, 0.0573], ["Si", 0.3344, 0.0007, 0.0571], ["Si", 0.1676, 0.1665, 0.0555], ["Si", 0.3319, 0.4994, 0.0563], ["Si", 0.4998, 0.8326, 0.0562], ["Si", 0.4996, 0.3341, 0.0564], ["Si", 0.6672, 0.6663, 0.0559], ["Si", 0.8355, 0.0007, 0.0551], ["Si", 0.6666, 0.1658, 0.0567], ["Si", 0.8323, 0.4999, 0.0565], ["Si", 0.9984, 0.8332, 0.0553], ["Si", 0.9986, 0.3319, 0.0554], ["C", 0.1667, 0.5, 0.0702], ["C", 0.3333, 0.8333, 0.0702], ["C", 0.1667, 1.0, 0.0702], ["C", 0.3333, 0.3333, 0.0702], ["C", 0.5, 0.6667, 0.0702], ["C", 0.5, 0.1667, 0.0702], ["C", 0.6667, 0.5, 0.0702], ["C", 0.8333, 0.8333, 0.0702], ["C", 0.6667, 1.0, 0.0702], ["C", 0.8333, 0.3333, 0.0702], ["C", 0.0, 0.6667, 0.0702], ["C", 0.0, 0.1667, 0.0702], ["Si", 0.1667, 0.5, 0.1125], ["Si", 0.3333, 0.8333, 0.1125], ["Si", 0.1667, 1.0, 0.1125], ["Si", 0.3333, 0.3333, 0.1125], ["Si", 0.5, 0.6667, 0.1125], ["Si", 0.5, 0.1667, 0.1125], ["Si", 0.6667, 0.5, 0.1125], ["Si", 0.8333, 0.8333, 0.1125], ["Si", 0.6667, 1.0, 0.1125], ["Si", 0.8333, 0.3333, 0.1125], ["Si", 0.0, 0.6667, 0.1125], ["Si", 0.0, 0.1667, 0.1125], ["C", 0.1667, 0.6667, 0.1266], ["C", 0.3333, 0.0, 0.1266], ["C", 0.1667, 0.1667, 0.1266], ["C", 0.3333, 0.5, 0.1266], ["C", 0.5, 0.8333, 0.1266], ["C", 0.5, 0.3333, 0.1266], ["C", 0.6667, 0.6667, 0.1266], ["C", 0.8333, 0.0, 0.1266], ["C", 0.6667, 0.1667, 0.1266], ["C", 0.8333, 0.5, 0.1266], ["C", 0.0, 0.8333, 0.1266], ["C", 0.0, 0.3333, 0.1266], ["Si", 0.1667, 0.6667, 0.1688], ["Si", 0.3333, 0.0, 0.1688], ["Si", 0.1667, 0.1667, 0.1688], ["Si", 0.3333, 0.5, 0.1688], ["Si", 0.5, 0.8333, 0.1688], ["Si", 0.5, 0.3333, 0.1688], ["Si", 0.6667, 0.6667, 0.1688], ["Si", 0.8333, 0.0, 0.1688], ["Si", 0.6667, 0.1667, 0.1688], ["Si", 0.8333, 0.5, 0.1688], ["Si", 0.0, 0.8333, 0.1688], ["Si", 0.0, 0.3333, 0.1688], ["C", 1.0, 0.5, 0.1827], ["C", 0.1667, 0.8333, 0.1827], ["C", 0.0, 0.0, 0.1827], ["C", 0.1667, 0.3333, 0.1827], ["C", 0.3333, 0.6667, 0.1827], ["C", 0.3333, 0.1667, 0.1827], ["C", 0.5, 0.5, 0.1827], ["C", 0.6667, 0.8333, 0.1827], ["C", 0.5, 1.0, 0.1827], ["C", 0.6667, 0.3333, 0.1827], ["C", 0.8333, 0.6667, 0.1827], ["C", 0.8333, 0.1667, 0.1827], ["Si", 1.0, 0.5, 0.225], ["Si", 0.1667, 0.8333, 0.225], ["Si", 0.0, 0.0, 0.225], ["Si", 0.1667, 0.3333, 0.225], ["Si", 0.3333, 0.6667, 0.225], ["Si", 0.3333, 0.1667, 0.225], ["Si", 0.5, 0.5, 0.225], ["Si", 0.6667, 0.8333, 0.225], ["Si", 0.5, 1.0, 0.225], ["Si", 0.6667, 0.3333, 0.225], ["Si", 0.8333, 0.6667, 0.225], ["Si", 0.8333, 0.1667, 0.225], ["C", 0.1667, 0.6667, 0.2391], ["C", 0.3333, 0.0, 0.2391], ["C", 0.1667, 0.1667, 0.2391], ["C", 0.3333, 0.5, 0.2391], ["C", 0.5, 0.8333, 0.2391], ["C", 0.5, 0.3333, 0.2391], ["C", 0.6667, 0.6667, 0.2391], ["C", 0.8333, 0.0, 0.2391], ["C", 0.6667, 0.1667, 0.2391], ["C", 0.8333, 0.5, 0.2391], ["C", 0.0, 0.8333, 0.2391], ["C", 0.0, 0.3333, 0.2391], ["H", 0.1667, 0.6667, 0.263], ["H", 0.3333, 0.0, 0.263], ["H", 0.1667, 0.1667, 0.263], ["H", 0.3333, 0.5, 0.263], ["H", 0.5, 0.8333, 0.263], ["H", 0.5, 0.3333, 0.263], ["H", 0.6667, 0.6667, 0.263], ["H", 0.8333, 0.0, 0.263], ["H", 0.6667, 0.1667, 0.263], ["H", 0.8333, 0.5, 0.263], ["H", 0.0, 0.8333, 0.263], ["H", 0.0, 0.3333, 0.263], ["O", 0.7724, 0.7834, 0.8736], ["N", 0.6462, 0.3165, 0.7561], ["O", 0.0102, 0.7124, 0.785], ["N", 0.7428, 0.3223, 0.8182], ["O", 0.0047, 0.5578, 0.8466], ["N", 0.367, 0.5061, 0.6997], ["Si", 0.6641, 0.0235, 0.6633], ["N", 0.009, 0.5547, 0.9663], ["N", 0.2058, 0.2158, 0.9057], ["N", 0.8087, 0.6825, 0.6534], ["Si", 0.6467, 0.2151, 0.8774], ["N", 0.6919, 0.9027, 0.7543], ["O", 0.4558, 0.0681, 0.805], ["N", 0.6883, 0.3787, 0.649], ["Si", 0.4737, 0.8769, 0.8747], ["Si", 0.7532, 0.8022, 0.7371], ["Si", 0.2956, 0.5983, 0.719], ["O", 0.1297, 0.0152, 0.8023], ["Si", 0.8191, 0.2462, 0.9281], ["N", 0.3044, 0.6197, 0.6495], ["N", 0.9964, 0.0107, 0.6547], ["N", 0.7948, 0.6312, 0.9576], ["Si", 0.7433, 0.427, 0.7246], ["N", 0.1987, 0.8139, 0.653], ["N", 0.298, 0.5128, 0.9096], ["Si", 0.1492, 0.3771, 0.8254], ["N", 0.5103, 0.7447, 0.8601], ["Si", 0.3165, 0.5061, 0.9455], ["N", 0.833, 0.2689, 0.8684], ["N", 0.5404, 0.0328, 0.7452], ["N", 0.0629, 0.6867, 0.9186], ["N", 0.2714, 0.9938, 0.9125], ["Si", 0.1314, 0.2741, 0.7302], ["O", 0.6753, 0.8835, 0.6485], ["N", 0.0878, 0.8903, 0.7364], ["N", 0.2004, 0.1837, 0.7068], ["O", 0.9191, 0.0469, 0.8605], ["Si", 0.3615, 0.8948, 0.7973], ["N", 0.316, 0.1543, 0.7593], ["N", 0.3007, 0.6508, 0.9615], ["N", 0.7855, 0.1308, 0.959], ["Si", 0.091, 0.1948, 0.9354], ["Si", 0.9012, 0.3825, 0.8372], ["Si", 0.0872, 0.848, 0.8074], ["O", 0.1626, 0.5989, 0.7001], ["Si", 0.9055, 0.5686, 0.9392], ["N", 0.1919, 0.3206, 0.6513], ["N", 0.8021, 0.3389, 0.7004], ["Si", 0.6552, 0.5081, 0.6652], ["Si", 0.644, 0.6544, 0.9478], ["O", 0.6148, 0.6432, 0.9127], ["N", 0.5927, 0.3357, 0.8626], ["O", 0.4601, 0.5848, 0.8016], ["N", 0.701, 0.032, 0.6997], ["Si", 0.9247, 0.8977, 0.86], ["Si", 0.42, 0.5953, 0.8372], ["O", 0.3011, 0.1482, 0.8568], ["N", 0.6288, 0.174, 0.9155], ["N", 0.5, 0.0025, 0.6516], ["N", 0.9955, 0.5041, 0.6503], ["Si", 0.3422, 0.4859, 0.6627], ["Si", 0.4835, 0.2988, 0.7696], ["Si", 0.2185, 0.0513, 0.7257], ["Si", 0.214, 0.0025, 0.9479], ["Si", 0.368, 0.9171, 0.7335], ["Si", 0.0939, 0.1773, 0.6766], ["N", 0.4806, 0.524, 0.9622], ["N", 0.5025, 0.5016, 0.6493], ["Si", 0.4278, 0.3052, 0.8458], ["O", 0.9327, 0.8211, 0.8268], ["N", 0.1961, 0.85, 0.9652], ["N", 0.8143, 0.7423, 0.7655], ["O", 0.473, 0.833, 0.8], ["N", 0.4916, 0.3255, 0.8094], ["Si", 0.509, 0.5099, 0.7199], ["N", 0.6276, 0.4665, 0.7029], ["O", 0.8887, 0.5789, 0.7338], ["N", 0.2289, 0.4652, 0.7483], ["N", 0.1768, 0.3386, 0.9604], ["N", 0.3709, 0.1506, 0.9614], ["Si", 0.3393, 0.9845, 0.667], ["Si", 0.6235, 0.761, 0.8888], ["Si", 0.1839, 0.6715, 0.844], ["N", 0.7055, 0.0898, 0.7962], ["N", 0.2175, 0.819, 0.8218], ["O", 0.8507, 0.4124, 0.9233], ["Si", 0.8395, 0.2051, 0.711], ["O", 0.8341, 0.218, 0.7469], ["Si", 0.7824, 0.7331, 0.8022], ["N", 0.8083, 0.1907, 0.65], ["O", 0.6505, 0.3046, 0.9659], ["N", 0.6682, 0.8248, 0.9608], ["N", 0.561, 0.0505, 0.8577], ["Si", 0.5907, 0.9223, 0.7278], ["O", 0.5953, 0.6813, 0.7246], ["O", 0.726, 0.5821, 0.8197], ["O", 0.3213, 0.1141, 0.6496], ["O", 0.5135, 0.9989, 0.962], ["N", 0.0712, 0.9102, 0.8773], ["N", 0.2492, 0.5657, 0.8313], ["Si", 0.183, 0.1562, 0.7811], ["Si", 0.1655, 0.6875, 0.9503], ["Si", 0.9647, 0.7376, 0.7508], ["N", 0.3978, 0.4419, 0.8571], ["Si", 0.6812, 0.1725, 0.763], ["O", 0.283, 0.8584, 0.7653], ["Si", 0.874, 0.8473, 0.6723], ["O", 0.0644, 0.1592, 0.7584], ["N", 0.0083, 0.2419, 0.7018], ["Si", 0.348, 0.4651, 0.7764], ["Si", 0.1624, 0.6375, 0.6648], ["O", 0.7147, 0.8346, 0.8109], ["N", 0.066, 0.0353, 0.956], ["Si", 0.8301, 0.3596, 0.6632], ["N", 0.4685, 0.44, 0.7552], ["Si", 0.2137, 0.0806, 0.8876], ["Si", 0.6136, 0.1269, 0.8217], ["Si", 0.95, 0.2019, 0.8759], ["Si", 0.6573, 0.4121, 0.826], ["N", 0.1147, 0.3185, 0.8616], ["Si", 0.6469, 0.9117, 0.7898], ["N", 0.5909, 0.8918, 0.9069], ["N", 0.33, 0.0019, 0.7049], ["Si", 0.5293, 0.1637, 0.9472], ["N", 0.8528, 0.8627, 0.7068], ["N", 0.4114, 0.7858, 0.7219], ["N", 0.2787, 0.7837, 0.8758], ["N", 0.9493, 0.2033, 0.9144], ["Si", 0.6447, 0.9563, 0.9434], ["O", 0.9914, 0.3416, 0.814], ["Si", 0.1615, 0.8261, 0.8947], ["Si", 0.2622, 0.3846, 0.8855], ["N", 0.2329, 0.3191, 0.8002]]}, "definitions": "The barrier for holes is the channel's valence edge less the insulator's, and that for electrons is the insulator's conduction edge less the channel's. By our own rule, the glass's valence edge passes over one filled level for every 20 anions, which in oxides usually puts it 0.2 to 0.7 eV under the highest, and with nitrogen can put it further. Its conduction edge passes over up to as many empty levels that are spread over fewer than ten atoms.", "run_times": ["r²SCAN and HSE06 on the channel's crystal (8 atoms): 8 s on 16 vCPUs (Intel Xeon).", "melt, quench and vibrations of the glass with PET-MAD, 6 runs (129 atoms): 2,822 to 3,154 s each on 4 vCPUs (AMD EPYC).", "r²SCAN relaxation of the glass in the DFT code, 5 runs (129 atoms): 83 to 142 s each on 16 vCPUs (AMD EPYC, Intel Xeon).", "levels of the glass in the DFT code, once with HSE06 and twice with dielectric-dependent PBE0, 5 runs (129 atoms): 141 to 441 s each on 16 vCPUs (AMD EPYC, Intel Xeon).", "r²SCAN relaxation of the glass in the DFT code, with no result: 363 s on 16 vCPUs (Intel Xeon).", "melt and quench of the insulator on the channel with PET-MAD, 10 runs (301 atoms): 1,222 to 1,950 s each on 16 vCPUs (AMD EPYC).", "r²SCAN relaxation of the stack in the DFT code, 10 runs (397 atoms): 173 to 459 s each on 16 vCPUs (Intel Xeon)."]}